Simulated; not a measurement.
{"formula": "NaNpMo2O8", "space_group": "I-4", "property": "electric field gradients and quadrupole couplings", "method": {"name": "r²SCAN+U (U = 1 eV on Np and 2.7 eV on Mo)", "program": "dft", "known_error": "In our tests on 74 crystals, none a known magnet or with a U, 83 quadrupole couplings lay typically 10% from the measured ones, but small ones can be far off, and in four salts with nearly degenerate d orbitals Fe's Mössbauer splittings were mostly 1.6 to 3 times too large."}, "notes": ["The gradients are for atoms at rest. Vzz is the tensor's principal value of largest size. A coupling is the size of eQVzz/h, for the isotope's tabulated quadrupole moment Q (Stone, IAEA, INDC(NDS)-0833, 2021). A site's number counts its element's sites in the structure's order.", "Spin–orbit coupling is left out, which can move the gradients at and beside Np. In our tests it moved some heavy elements' by next to nothing, and Bi's in Bi₂Se₃ by over half.", "The gradients are those of the magnetic state, whose order, uneven filling of the orbitals or slight distortion can give a site a gradient or an asymmetry that the structure's symmetry forbids. Where it makes a site's atoms differ, the largest is given. An NQR line leaves out the hyperfine field of that order, which would split it.", "The remaining notes are on the crystal's structure and ground state.", "The ground state's moments on neptunium are the spins alone, without the orbital moments that spin–orbit coupling brings. The real moments on neptunium, and their order, may be quite different, or they may vanish.", "With spin–orbit coupling a gap in r²SCAN+U is usually too narrow, so it needn't be nearer the real one than the gap without.", "r²SCAN+U can choose the wrong magnetic order, or give one to a crystal that really has none."], "caution": "The crystal's structure or ground state is in some doubt; see the notes after the results.", "structure": {"cell": {"a": 5.297, "c": 11.482}, "sites": [["Na", "2a", 0, 0, 0], ["Np", "2c", 0, 0.5, 0.25], ["Mo", "2b", 0, 0, 0.5], ["Mo", "2d", 0, 0.5, 0.75], ["O", "8g", 0.1444, 0.2373, 0.4129], ["O", "8g", 0.1534, 0.74, 0.8323]], "relaxed_in": "r²SCAN+U (U = 1 eV on Np and 2.7 eV on Mo)", "starting_structure": "a calculated one from the Open Quantum Materials Database"}, "values": {"sites": {"Na": {"Vzz_1e21_V_per_m2": -0.3, "asymmetry": 0.27, "Vzz_axis": "along c", "isotope": "23Na", "quadrupole_coupling_size_MHz": 0.757, "highest_NQR_line_MHz": 0.383}, "Np": {"Vzz_1e21_V_per_m2": null}, "Mo1": {"Vzz_1e21_V_per_m2": 2.37, "asymmetry": 0.34, "isotope": "95Mo", "quadrupole_coupling_size_MHz": 1.26, "highest_NQR_line_MHz": 0.371}, "Mo2": {"Vzz_1e21_V_per_m2": 8.83, "asymmetry": 0.02, "isotope": "95Mo", "quadrupole_coupling_size_MHz": 4.7, "highest_NQR_line_MHz": 1.41}, "O1": {"Vzz_1e21_V_per_m2": 3.0, "asymmetry": 0.3, "isotope": "17O", "quadrupole_coupling_size_MHz": 1.86, "highest_NQR_line_MHz": 0.548}, "O2": {"Vzz_1e21_V_per_m2": 2.84, "asymmetry": 0.29, "isotope": "17O", "quadrupole_coupling_size_MHz": 1.76, "highest_NQR_line_MHz": 0.519}}}, "ground_state": {"method": "r²SCAN+U", "program": "dft", "energy_above_hull_meV_per_atom": 3, "magnetic_order": "ferromagnetic"}, "notes_on_the_results": {"notes": ["In 10²¹ V/m², Vzz comes out as −18.0 (asymmetry 0.36) at Np. That isn't given as a value, since the f shell may be partly filled, and this calculation can't be relied on for which of its orbitals are filled.", "The remaining notes are on the crystal's structure and ground state.", "An order of the f orbitals strains the crystal by up to 0.4% and shifts atoms by up to 0.02 Å, which is averaged out in the structure that is given.", "The electrons with a U may settle in several states, and this is the lowest that a search found in this cell."]}, "run_times": {"this_property": ["r²SCAN+U single point with electric field gradients (12 atoms, 288 k-points, spin-polarised): 24 s on 16 vCPUs (AMD EPYC)."]}}